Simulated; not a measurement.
{"formula": "CuPdTe4", "space_group": "P2/m", "property": "electric field gradients and quadrupole couplings", "method": {"name": "r²SCAN+rVV10", "program": "our DFT code", "known_error": "In our tests on 74 crystals, 83 quadrupole couplings of various elements lay typically 10% from the measured ones, and within 25% four times in five, though small ones can be far off."}, "notes": ["The gradients are for atoms at rest. Vzz is the tensor's principal value of largest size. A coupling is the size of eQVzz/h, for the isotope's tabulated quadrupole moment Q (Stone, IAEA, INDC(NDS)-0833, 2021). A site's number counts its element's sites in the structure's order.", "Spin–orbit coupling is left out, which can move the gradients at and beside Te. In our tests it moved some heavy elements' by next to nothing, and Bi's in Bi₂Se₃ by over half.", "The gradient at Pd is what is left of large parts that cancel. In our repeats of gradients over 0.3 × 10²¹ V/m² that passed our other checks, our DFT code's and VASP's sizes differed by over a quarter at 3 of 36 sites of Pd and 12 of 55 of Pt."], "caution": "Some of these results are doubtful; see the notes after them.", "values": {"sites": {"Cu": {"Vzz_1e21_V_per_m2": -1.33, "asymmetry": 0.49, "Vzz_axis": "towards a neighbouring Te", "isotope": "63Cu", "quadrupole_coupling_size_MHz": 7.05, "highest_NQR_line_MHz": 3.67}, "Pd": {"Vzz_1e21_V_per_m2": 1.43, "asymmetry": 0.59, "isotope": "105Pd", "quadrupole_coupling_size_MHz": 22.9, "highest_NQR_line_MHz": 6.48}, "Te1": {"Vzz_1e21_V_per_m2": 30.1, "asymmetry": 0.59}, "Te2": {"Vzz_1e21_V_per_m2": 34.1, "asymmetry": 0.48}}}, "structure": {"cell": {"a": 6.439, "b": 4.164, "c": 6.764, "beta": 119.49}, "sites": [["Cu", "1a", 0, 0, 0], ["Pd", "1f", 0, 0.5, 0.5], ["Te", "2m", 0.2379, 0, 0.444], ["Te", "2n", 0.2511, 0.5, 0.9541]], "relaxed_in": "r²SCAN+rVV10", "starting_structure": "a calculated one from the Alexandria database"}, "ground_state": {"method": "r²SCAN+rVV10", "program": "our DFT code", "energy_above_hull_meV_per_atom": 74, "magnetic_order": "none"}, "notes_on_the_results": {"notes": ["At Cu, a coarser mesh of k-points changes the gradient by 8%.", "By Löwdin's projections, Cu's d orbitals hold 9.69 electrons, and dxy + dx²−y² − (dxz + dyz)/2 − dz² is +0.05, with z along the axis of Vzz. These counts move charge from anions to cations, so they compare only between sites with like neighbours, and to about 0.03 electron. A positive imbalance makes Vzz more positive, but uneven p orbitals, which aren't counted, often outweigh it.", "At Pd, Te1 and Te2, a coarser mesh of k-points may change the gradient by up to a quarter, or by 0.04 × 10²¹ V/m² where it is small.", "The remaining notes are on the crystal's structure and ground state.", "Another structure of this formula, one from Alexandria in space group P2/m too but with its atoms arranged differently, lies 56 meV per atom below the crystal."]}, "run_times": {"this_property": ["Our DFT code, r²SCAN+rVV10 single point with electric field gradients, 2 runs (6 atoms): 14 s (1,200 k-points) and 42 s (2,496 k-points) on 16 vCPUs (Intel Xeon).", "Our DFT code, r²SCAN+rVV10 single point (6 atoms, 576 k-points): 11 s on 16 vCPUs (AMD EPYC).", "Together these used 18 vCPU-minutes."]}}